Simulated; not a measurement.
{"formula": "LaGaO3", "space_group": "Pnma", "property": "Seebeck coefficient against doping and temperature", "of": {"carriers": "electrons"}, "method": {"name": "Boltzmann equation at a constant relaxation time, on r²SCAN's bands with spin–orbit coupling", "program": "The DFT code and BoltzTraP2 26.3.1"}, "notes": ["BoltzTraP2 interpolated the bands from 287 k-points that symmetry leaves distinct, and misses further points near the edges by about 3 meV.", "Each mass is that of one parabolic band with as many electrons and the same conductivity or Seebeck coefficient.", "The values without an axis are for grains of all orientations side by side.", "While one sign of carrier conducts, the coefficient depends on how the relaxation time changes with energy, and not on its length. The second set of values has scattering in proportion to the density of states, which in doped crystals missed measurements by more, nearly always falling short, and sometimes had the wrong sign.", "The highest power factor is sought among the dopings of 10¹⁷ to 10²¹ per cm³ that give the coefficient the carriers' own sign, and leave the Fermi level within 0.5 eV of the gap.", "Doping only moves the Fermi level in the static crystal's bands, which is crude at 10²¹ per cm³. Phonon drag and polarons are left out, and whether the crystal can be so doped or so heated isn't calculated.", "The remaining notes are on the crystal's structure and ground state.", "The gap in r²SCAN is typically 20 to 30% too narrow, by our tests."], "caution": "Some of these results are doubtful; see the notes after them.", "structure": {"cell": {"a": 5.501, "b": 7.782, "c": 5.523}, "sites": [["La", "4c", 0.0203, 0.25, 0.4947], ["Ga", "4a", 0, 0, 0], ["O", "4c", -0.0086, 0.25, 0.9307], ["O", "8d", 0.2262, 0.5371, 0.7267]], "relaxed_in": "r²SCAN", "starting_structure": "a measured one from the Crystallography Open Database"}, "values": {"net_doping_per_cm3": [1e+18, 1e+19, 1e+20, 1e+21], "seebeck_coefficient_microvolt_per_K": {"300 K": [-398, -208, -66, null], "600 K": [-488, -293, -120, null], "900 K": [-541, -344, -161, -41]}, "seebeck_coefficient_with_scattering_by_density_of_states_microvolt_per_K": {"300 K": [-349, -165, -41, null], "600 K": [-439, -246, -83, null], "900 K": [-490, -294, -115, 29]}, "seebeck_coefficient_by_axis_microvolt_per_K": {"a": {"300 K": [-398, -208, -65, null], "600 K": [-487, -292, -118, null], "900 K": [-539, -342, -158, -39]}, "b": {"300 K": [-398, -208, -66, null], "600 K": [-488, -293, -121, null], "900 K": [-543, -346, -163, -43]}, "c": {"300 K": [-399, -208, -66, null], "600 K": [-489, -294, -121, null], "900 K": [-542, -345, -162, -40]}}, "conductivity_over_relaxation_time_1e18_per_ohm_m_s": {"300 K": [0.059, 0.58, 5.6, null], "600 K": [0.057, 0.57, 5.5, null], "900 K": [0.054, 0.54, 5.1, 26]}, "conductivity_over_relaxation_time_by_axis_1e18_per_ohm_m_s": {"a": {"300 K": [0.07, 0.69, 6.5, null], "600 K": [0.067, 0.67, 6.4, null], "900 K": [0.063, 0.63, 6.0, 28]}, "b": {"300 K": [0.057, 0.57, 5.5, null], "600 K": [0.056, 0.56, 5.4, null], "900 K": [0.053, 0.53, 5.1, 27]}, "c": {"300 K": [0.049, 0.49, 4.7, null], "600 K": [0.048, 0.48, 4.6, null], "900 K": [0.046, 0.46, 4.4, 22]}}, "fermi_level_above_the_conduction_band_bottom_eV": {"300 K": [-0.05, 0.02, 0.16, null], "600 K": [-0.16, -0.04, 0.14, null], "900 K": [-0.3, -0.11, 0.11, 0.49]}, "conductivity_mass_in_electron_masses": {"300 K": [0.48, 0.48, 0.51, null], "600 K": [0.49, 0.5, 0.52, null], "900 K": [0.52, 0.52, 0.55, 1.1]}, "seebeck_mass_in_electron_masses": {"300 K": [0.48, 0.48, 0.48, null], "600 K": [0.48, 0.48, 0.48, null], "900 K": [0.48, 0.48, 0.48, 0.46]}, "highest_power_factor_over_relaxation_time_1e10_W_per_m_K2_s": {"300 K": 2.9, "600 K": 7.9, "900 K": 13}, "doping_at_that_power_factor_per_cm3": {"300 K": 3e+19, "600 K": 8e+19, "900 K": 1e+20}, "seebeck_coefficient_at_that_power_factor_microvolt_per_K": {"300 K": -130, "600 K": -137, "900 K": -147}, "gap_of_these_bands_eV": 4.39}, "ground_state": {"method": "r²SCAN", "program": "dft", "energy_above_hull_meV_per_atom": 0, "magnetic_order": "none"}, "notes_on_the_results": {"notes": ["The bands have a gap of 4.39 eV, against a gap of 4.39 eV without spin–orbit coupling. r²SCAN puts empty f bands too low and filled ones too high, so these results would be unreliable if the narrow f bands of La lay near a band edge, which this calculation doesn't tell.", "Within 0.3 eV of their bottom, the conduction bands have minima at Γ (one valley).", "A null Seebeck coefficient at one doping is where the Fermi level would lie over 0.5 eV beyond the gap, which wasn't calculated."], "on_the_method": {"known_error": "In our only tests with gaps over 1 eV in r²SCAN, on three oxides and TiCoSb, whose gaps reach 2.2 eV, it fell short of all 14 measured coefficients, typically by a third."}}, "run_times": {"this_property": ["r²SCAN+SOC single point with band energies (20 atoms, 36 k-points, bands at 36 k-points): 4 s on one H100 GPU.", "r²SCAN+SOC single point with band energies, 2 runs (20 atoms, 36 k-points): 32 s (bands at 112 k-points) and 2.3 min (bands at 179 k-points) on 16 vCPUs (AMD EPYC).", "BoltzTraP2, band interpolation and Boltzmann transport (20 atoms, 29 bands, 287 irreducible k-points): 7 s on 4 vCPUs (AMD EPYC).", "BoltzTraP2, band interpolation and search for valleys (20 atoms, 29 bands, 287 irreducible k-points): 4 s on 4 vCPUs (AMD EPYC).", "Together these used 46 vCPU-minutes and 4 s of an H100."]}}